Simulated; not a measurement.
{"formula": "CuI", "space_group": "F-43m", "property": "relaxed structure and ground state", "method": {"name": "revPBE", "program": "dft", "in_general": "The crystal is relaxed with density functional theory in a plane-wave PAW code, using revPBE, a GGA functional, with spin. DFT starts from a learned potential's guess (PET-MAD or PET-OMat) where that lies near the starting structure, and from the starting structure too where the guess goes far. A few collinear magnetic orders are tried wherever a moment survives, and the relaxation keeps the starting symmetry unless such an order lowers it. All this is at 0 K, for perfectly ordered crystals, without zero-point energy, spin–orbit coupling, a Hubbard U or long-range dispersion forces.", "caveats": ["Spin–orbit coupling, which is left out, may narrow this gap. In our tests on 207 iodides, pooled over methods from PBE and r²SCAN to hybrids and G₀W₀, it took 0.2 eV off the gap in the median, and up to 0.5."]}, "values": {"volume_Å3_per_atom": 29.24, "density_g_per_cm3": 5.41, "formation_energy_eV_per_atom": -0.125, "band_gap_eV": 1.11, "least_direct_gap_eV": 1.11, "magnetic_order": "none"}, "structure": {"cell": {"a": 6.161}, "sites": [["Cu", "4a", 0, 0, 0], ["I", "4c", 0.25, 0.25, 0.25]], "relaxed_in": "revPBE", "starting_structure": "a measured one from the Crystallography Open Database", "before_relaxation": {"space_group": "F-43m", "cell": {"a": 6.054}, "sites": [["Cu", "4a", 0, 0, 0], ["I", "4c", 0.25, 0.25, 0.25]]}}, "measured": ["Measured at an unlisted temperature: a = 6.054 Å (Hull and Keen, Physical Review B, 1994; COD 9013920). The relaxed volume is 5.4% larger."], "notes_on_the_results": {"notes": ["Relaxed CuI: space group F-43m, 2 atoms in the primitive cell, 29.24 Å³ per atom, 5.41 g/cm³", "Neighbours: Cu has 4 I at 2.67 Å [CuI₄ tetrahedron]. I has 4 Cu at 2.67 Å.", "Formation energy: −0.125 eV per atom, from fcc Cu (space group Fm-3m) and solid I₂ (space group Cmce).", "Magnetism: no moments. No lower state came from starting with parallel or opposed spins.", "Band gap (revPBE): 1.11 eV, direct, at Γ. Spin–orbit coupling, which is left out, may narrow this gap. In our tests on 207 iodides, pooled over methods from PBE and r²SCAN to hybrids and G₀W₀, it took 0.2 eV off the gap in the median, and up to 0.5."]}, "run_times": {"this_calculation": ["revPBE single point, 5 runs: from 1 s (2 atoms, 128 k-points, light settings) to 2 s (4 atoms, 64 k-points, spin-polarised, light settings) on 4 vCPUs, summing to 7 s.", "revPBE relaxation (2 atoms, 6×6×6 k-mesh, 5 steps): 5 s on 4 vCPUs (Intel Xeon).", "revPBE single point with band energies, 2 runs (2 atoms, 6×6×6 k-mesh): 1 s (bands at 2 k-points) and 2 s (bands at 45 k-points) on 4 vCPUs (Intel Xeon).", "Together these used 60 vCPU-seconds."]}}